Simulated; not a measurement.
{"formula": "BaSr(CO3)2", "space_group": "C2/c", "property": "Seebeck coefficient against doping and temperature", "of": {"carriers": "holes"}, "method": {"name": "Boltzmann equation at a constant relaxation time, on HSE06's bands with spin–orbit coupling, as our own script fitted them to its levels and r²SCAN's", "program": "The DFT code and BoltzTraP2 26.3.1", "known_error": "In our only tests with gaps over 1 eV in r²SCAN, on three oxides and TiCoSb, whose gaps reach 2.2 eV, it fell short of all 14 measured coefficients, typically by a third."}, "notes": ["BoltzTraP2 interpolated the bands from 139 k-points that symmetry leaves distinct, and misses further points near the edges by about 1 meV.", "Each mass is that of one parabolic band with as many holes and the same conductivity or Seebeck coefficient.", "The values without an axis are for grains of all orientations side by side. In so low a symmetry the axes are the conductivity's principal ones, which are found anew at each doping and temperature.", "While one sign of carrier conducts, the coefficient depends on how the relaxation time changes with energy, and not on its length. The second set of values has scattering in proportion to the density of states, which in doped crystals missed measurements by more, nearly always falling short, and sometimes had the wrong sign.", "The highest power factor is sought among the dopings of 10¹⁷ to 10²¹ per cm³ that give the coefficient the carriers' own sign, and leave the Fermi level within 0.5 eV of the gap.", "Doping only moves the Fermi level in the static crystal's bands, which is crude at 10²¹ per cm³. Phonon drag and polarons are left out, and whether the crystal can be so doped or so heated isn't calculated.", "The remaining notes are on the crystal's structure and ground state.", "The gap in r²SCAN is typically 20 to 30% too narrow, by our tests."], "values": {"net_doping_per_cm3": [1e+18, 1e+19, 1e+20, 1e+21], "seebeck_coefficient_microvolt_per_K": {"300 K": [673, 475, 280, 103], "600 K": [739, 541, 343, 146], "900 K": [772, 574, 376, 177]}, "seebeck_coefficient_with_scattering_by_density_of_states_microvolt_per_K": {"300 K": [622, 424, 233, 67], "600 K": [697, 499, 302, 109], "900 K": [735, 536, 338, 141]}, "seebeck_coefficient_by_axis_microvolt_per_K": {"best conducting": {"300 K": [671, 472, 277, 110], "600 K": [746, 548, 349, 152], "900 K": [776, 577, 379, 180]}, "second": {"300 K": [677, 479, 284, 97], "600 K": [734, 536, 337, 140], "900 K": [769, 570, 372, 174]}, "third": {"300 K": [665, 467, 272, 93], "600 K": [732, 534, 336, 141], "900 K": [771, 573, 375, 179]}}, "conductivity_over_relaxation_time_1e18_per_ohm_m_s": {"300 K": [0.0092, 0.092, 0.92, 9.1], "600 K": [0.0081, 0.081, 0.8, 7.4], "900 K": [0.0065, 0.065, 0.64, 5.8]}, "conductivity_over_relaxation_time_by_axis_1e18_per_ohm_m_s": {"best conducting": {"300 K": [0.013, 0.13, 1.3, 13], "600 K": [0.011, 0.11, 1.1, 11], "900 K": [0.0093, 0.093, 0.92, 8.4]}, "second": {"300 K": [0.012, 0.12, 1.2, 13], "600 K": [0.011, 0.11, 1.1, 9.8], "900 K": [0.0086, 0.086, 0.85, 7.6]}, "third": {"300 K": [0.0022, 0.022, 0.22, 2.1], "600 K": [0.0019, 0.019, 0.18, 1.6], "900 K": [0.0015, 0.015, 0.14, 1.3]}}, "fermi_level_below_the_valence_band_top_eV": {"300 K": [-0.14, -0.08, -0.01, 0.08], "600 K": [-0.33, -0.21, -0.09, 0.06], "900 K": [-0.54, -0.37, -0.19, 0.01]}, "conductivity_mass_in_electron_masses": {"300 K": [3.1, 3.1, 3.1, 3.1], "600 K": [3.5, 3.5, 3.5, 3.8], "900 K": [4.4, 4.4, 4.4, 4.9]}, "seebeck_mass_in_electron_masses": {"300 K": [4.0, 4.0, 4.0, 3.7], "600 K": [3.4, 3.4, 3.3, 2.9], "900 K": [2.9, 2.9, 2.9, 2.6]}, "highest_power_factor_over_relaxation_time_1e10_W_per_m_K2_s": {"300 K": 11, "600 K": 17, "900 K": 18}, "doping_at_that_power_factor_per_cm3": {"300 K": 5e+20, "600 K": 7e+20, "900 K": 9e+20}, "seebeck_coefficient_at_that_power_factor_microvolt_per_K": {"300 K": 149, "600 K": 182, "900 K": 190}, "gap_of_these_bands_eV": 6.65}, "structure": {"cell": {"a": 8.672, "b": 10.243, "c": 7.024, "beta": 111.14}, "sites": [["Ba", "4e", 0, 0.1452, 0.25], ["Sr", "4e", 0, 0.5985, 0.25], ["C", "8f", 0.2475, 0.3802, 0.28], ["O", "8f", 0.1074, 0.3809, 0.1302], ["O", "8f", 0.1711, 0.2266, 0.6656], ["O", "8f", 0.1997, 0.0135, 0.6187]], "relaxed_in": "r²SCAN", "starting_structure": "a calculated one from the Alexandria database"}, "ground_state": {"method": "r²SCAN", "program": "dft", "energy_above_hull_meV_per_atom": 15, "magnetic_order": "none"}, "notes_on_the_results": {"notes": ["The bands are r²SCAN's, corrected by a fit to HSE06's own levels at 36 k-points. Near the edges the fit misses a point that is left out of it by about 6 meV, on average.", "The bands have a gap of 6.65 eV, against a gap of 5.43 eV in r²SCAN with spin–orbit coupling.", "Within 0.3 eV of their top, the valence bands have maxima at the zone-boundary point k = (0, 1, 0) (one valley) and at the zone-boundary point k = (1, 0, −0.5) (one valley, 0.29 eV lower). Here k is in the reciprocal axes of the conventional cell. Valleys with a barrier of under 15 meV between them count as one."]}, "run_times": {"this_property": ["r²SCAN+SOC single point with band energies, 5 runs (20 atoms, 36 k-points): from 15 s (bands at 6 k-points) to 54 s (bands at 61 k-points) on 16 vCPUs, summing to 2.5 min.", "Gaussian-process model of a hybrid's correction to the bands, 3 runs: 1 to 2 s each on 4 vCPUs, summing to 4 s.", "HSE06+SOC single point with band energies, 2 runs (20 atoms, 12 k-points, light settings): 92 s (bands at 12 k-points) and 1.7 min (bands at 18 k-points) on 16 vCPUs (AMD EPYC).", "BoltzTraP2, band interpolation and Boltzmann transport (20 atoms, 12 bands, 139 irreducible k-points): 5 s on 4 vCPUs (Intel Xeon).", "BoltzTraP2, band interpolation and search for valleys (20 atoms, 12 bands, 139 irreducible k-points): 3 s on 4 vCPUs (Intel Xeon).", "Together these used 93 vCPU-minutes."]}}